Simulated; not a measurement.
{"formula": "Ir2AgZn9", "space_group": "P4/mmm", "property": "relaxed structure and formation energy", "method": {"name": "r²SCAN", "program": "dft", "known_error": "On alloys and other crystals with few anions or none in our tests, it missed measured formation enthalpies by 0.05 eV per atom and volumes by 1.5% on average. Its competing phases and elements may have used any of our builds. Put on one zero, their energies agreed within 0.13 meV per atom in nine of ten, but about one magnetic run in fifty ended in another state."}, "notes": ["A learned potential took the relaxation's first steps, and DFT finished it. No distortion of lower symmetry was looked for, except any that an order of spins or orbitals brings, so the crystal may be unstable against one.", "The values with spin–orbit coupling rest on a further run, with no atom moved. All the others leave it out.", "The hull is built from a list of measured and predicted phases of these elements, in the same method. Most of those were relaxed by a learned potential and then loosely by DFT, which in a few left the potential's cell as it was.", "In our tests the cohesive energies of 22 transition metals missed by 0.4 eV per atom on average, and a compound carries its elements' errors in proportion.", "The states at the Fermi level are averaged over about 0.1 eV.", "A label such as Zn1 counts that element's sites, in the structure's order.", "The formation energy is relative to fcc Ir, fcc Ag and hcp Zn.", "Our list of phases has no other structure of this formula, so none was compared."], "values": {"formation_energy_eV_per_atom": -0.169, "energy_above_hull_meV_per_atom": 51, "cohesive_energy_eV_per_atom": 2.7, "band_gap_eV": 0.0, "states_at_fermi_level_per_eV_per_atom": 0.27, "unenhanced_sommerfeld_coefficient_mJ_per_K2_per_mol_of_atoms": 0.63, "density_g_per_cm3": 10.69, "volume_Å3_per_atom": 13.98, "magnetic_order": "none", "formation_energy_with_spin_orbit_eV_per_atom": -0.162, "band_gap_with_spin_orbit_eV": 0.0, "states_at_fermi_level_with_spin_orbit_per_eV_per_atom": 0.27, "dimensions_of_bonding": 3, "is_polar": false, "nearest_neighbours_Å": {"Ir–Zn": 2.65, "Zn–Zn": 2.65, "Ag–Zn": 2.71}, "neighbours": {"Ir": "12 Zn (4 at 2.65, 4 at 2.68 and 4 at 2.71 Å) [cuboctahedron]", "Ag": "12 Zn (4 at 2.71 and 8 at 2.78 Å) [cuboctahedron]", "Zn1": "4 Ag at 2.71 Å and 8 Zn at 2.78 Å [cuboctahedron]", "Zn2": "4 Ir at 2.65 Å and 8 Zn (4 at 2.68 and 4 at 2.71 Å) [cuboctahedron]", "Zn3": "8 Zn (4 at 2.65 and 4 at 2.68 Å) and 4 Ir at 2.71 Å [cuboctahedron]", "Zn4": "8 Zn (2 at 2.65, 4 at 2.71 and 2 at 2.78 Å), 2 Ir at 2.68 Å and 2 Ag at 2.78 Å [cuboctahedron]"}, "shortest_distances_of_other_pairs_Å": {"Ir–Ir": 3.66, "Ag–Ag": 3.83, "Ir–Ag": 3.89}, "lowest_mixture_of_other_formulas": [{"formula": "IrZn4", "space_group": "C2/c", "share_of_atoms": 0.556, "formation_energy_eV_per_atom": -0.25, "structure_is_by_analogy": true}, {"formula": "Ir2Zn11", "space_group": "I-43m", "share_of_atoms": 0.361, "formation_energy_eV_per_atom": -0.225, "structure_is_from": "the Materials Project"}, {"formula": "Ag", "share_of_atoms": 0.083}], "energy_above_that_mixture_meV_per_atom": 51}, "structure": {"cell": {"a": 3.83, "c": 11.438}, "sites": [["Ir", "2g", 0, 0, 0.3398], ["Ag", "1a", 0, 0, 0], ["Zn", "1c", 0.5, 0.5, 0], ["Zn", "2e", 0, 0.5, 0.5], ["Zn", "2h", 0.5, 0.5, 0.3362], ["Zn", "4i", 0, 0.5, 0.1765]], "relaxed_in": "r²SCAN", "before_relaxation": {"source": "a calculated one from the Alexandria database", "space_group": "P4/mmm", "cell": {"a": 3.871, "c": 11.682}, "sites": [["Ir", "2g", 0, 0, 0.3394], ["Ag", "1a", 0, 0, 0], ["Zn", "1c", 0.5, 0.5, 0], ["Zn", "2e", 0, 0.5, 0.5], ["Zn", "2h", 0.5, 0.5, 0.3365], ["Zn", "4i", 0, 0.5, 0.1767]]}}, "notes_on_the_results": {"notes": ["No lower state came from starting with parallel or opposed spins."]}, "run_times": {"relaxation_and_ground_state": ["The learned potential PET-MAD, first guess at the structure, which DFT may not use (12 atoms): 12 s on 4 vCPUs (Intel Xeon).", "r²SCAN single point, 10 runs (12 atoms): from 12 s (243 k-points, light settings) to 26 s (243 k-points, spin-polarised, light settings) on 4 vCPUs (AMD EPYC), summing to 2.9 min.", "r²SCAN single point, 4 runs (24 atoms, spin-polarised, light settings): from 13 s (100 k-points) to 19 s (128 k-points) on 16 vCPUs (AMD EPYC), summing to 61 s.", "r²SCAN relaxation, 2 runs (12 atoms): 9 s (256 k-points, 6 steps) and 12 s (486 k-points, 4 steps) on 16 vCPUs (AMD EPYC).", "r²SCAN single point with band energies (12 atoms, 256 k-points, bands at 126 k-points): 12 s on 16 vCPUs (AMD EPYC).", "r²SCAN single point with density of states (12 atoms, 128 k-points, 1,024-point k-mesh for the density of states): 29 s on 4 vCPUs (AMD EPYC).", "r²SCAN+SOC single point with density of states (12 atoms, 128 k-points, 1,024-point k-mesh for the density of states): 26 s on 16 vCPUs (AMD EPYC).", "Together these used 46 vCPU-minutes."]}}